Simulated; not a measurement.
{"formula": "YbCd2", "space_group": "P6_3/mmc", "property": "orbital make-up of the electronic states", "method": {"name": "r²SCAN, with Löwdin's projections of the states", "program": "our DFT code", "known_error": "In our tests on 61 crystals, our DFT code and VASP agreed within 0.05 eV on a centre and 1 point on a share nine times in ten, but another choice of orbitals often changes a share by 10 to 60% of itself, and typically moves a centre by 0.1 eV, or by 0.3 for an early metal's d and 0.7 for a metal's p."}, "notes": ["Our DFT code projects the states on free atoms' orbitals, made orthogonal by Löwdin's method, and our own script averages over energy, so counts and shares are approximate.", "A shell's centre is the mean energy of the middle 80% of its filled states, over all its element's atoms, and its marks are the means around their 10% and 90% points. Its count includes its share of the bonds, so a formally empty shell has one too.", "In our tests against measurement (in arXiv:1505.05245 and arXiv:2007.11150), r²SCAN put the d states of Zn and Cd 1.6 to 3.2 eV too high.", "Energies are from the Fermi level, and states are counted down to −12 eV, or −17 for Yb 5d and Cd 4d. A shell may have gaps between its marks, so its centre is a mean and needn't be a level. Weight in a distant band can pull a mark far out, and the centre too.", "Densities of states are of both spins, and are converged to about 5%, except beside narrow peaks and in dips. Those at the Fermi level are averaged over about 0.1 eV, so beside a steep edge they take in its tail.", "The rest of the states lies in shells that aren't named, such as most elements' outer s, or in no orbital, as between the atoms. Most metals' empty p shells aren't projected on, so their neighbours' counts and shares take in part of that weight.", "The d shell of Yb is wide enough to take in part of the neighbours' states, so its weight in the filled states and at the Fermi level can be too high.", "These states are calculated without spin–orbit coupling, which would split Yb 4f.", "The remaining notes are on the crystal's structure and ground state.", "r²SCAN binds trivalent Yb too weakly, by about 0.6 eV for each Yb atom beyond its usual error, and divalent YbCl₂ by 0.4, in our tests against measurement. It also puts Yb's filled 4f levels too high, which narrows the gap of a compound of divalent Yb or closes it."], "caution": "The crystal's structure or ground state is in some doubt; see the notes after the results.", "structure": {"cell": {"a": 5.939, "c": 9.488}, "sites": [["Yb", "4f", "1/3", "2/3", 0.0598], ["Cd", "2a", 0, 0, 0], ["Cd", "6h", 0.8296, 0.6592, 0.25]], "relaxed_in": "r²SCAN", "starting_structure": "a calculated one from the Materials Project"}, "values": {"filled_shells": {"Yb 5d": {"electrons_per_atom": 2.3, "centre_eV": -2.28, "lower_mark_eV": -6.4, "upper_mark_eV": -0.3}, "Yb 4f": {"electrons_per_atom": 13.8, "centre_eV": -0.33, "lower_mark_eV": -0.4, "upper_mark_eV": -0.2}, "Cd 4d": {"electrons_per_atom": 9.9, "centre_eV": -9.16, "lower_mark_eV": -9.8, "upper_mark_eV": -8.6}}, "states_at_the_fermi_level_per_eV_per_atom": 0.72, "mean_states_per_eV_per_atom_in_ranges_from_the_fermi_level": {"−1.5 to 0 eV": 3.52, "−0.3 to 0 eV": null, "0 to 0.3 eV": 0.5, "0 to 1.5 eV": 0.56}, "shares_at_the_fermi_level_percent": {"Yb 4f": 43, "Yb 5d": 30, "Cd 4d": 1, "the rest": 26}, "states_at_the_fermi_level_per_eV_per_atom_of_its_element": {"Yb 5d": 0.65, "Yb 4f": 0.92, "Cd 4d": 0.007}}, "ground_state": {"method": "r²SCAN", "program": "our DFT code", "energy_above_hull_meV_per_atom": 5, "magnetic_order": "none"}, "notes_on_the_results": {"notes": ["No mean is given from −0.3 to 0 eV, since so many states lie near the range's far end that the table's steps of 0.05 eV, with a slight error in the Fermi level, could change it by over a tenth.", "Within 1.5 eV of the Fermi level the density of states, per eV and atom and averaged over about 0.1 eV, is highest (20.25) at −0.35 eV. It stays above half of that from −0.42 to −0.23 eV. Within 1.5 eV of the Fermi level it is lowest (0.35) at the lower end of that range.", "The remaining notes are on the crystal's structure and ground state.", "The crystal lies 5 meV per atom above another structure of this formula, one built by analogy in space group P6/mmm."]}, "run_times": {"this_property": ["Our DFT code, r²SCAN single point with density of states (12 atoms, 196 k-points, 1,183-point k-mesh for the density of states): 30 s on 16 vCPUs (AMD EPYC)."]}}